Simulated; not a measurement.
{"formula": "PbBi2NpO8", "space_group": "Cmmm", "property": "magnetic ground state among collinear orders", "method": {"name": "r²SCAN", "program": "dft", "known_error": "On oxides and halides that come out as metals without a U in our tests, it told rightly whether a magnet has a net moment or is an antiferromagnet in 25 of 44, and gave moments to 32 of 38 that have no magnetic order."}, "notes": ["The moments are spins alone, and a site's is that within a sphere whose radius is about 0.4 of its atom's shortest bond.", "A label such as O1 counts that element's sites, in the structure's order.", "The values with spin–orbit coupling rest on a further run, with no atom moved and the spins started along c. All the others leave it out.", "Without a U, r²SCAN can turn an insulating oxide or halide with moments into a metal.", "r²SCAN can give a metal moments that are too large, or that the real one lacks, and can choose the wrong order."], "caution": "Some of these results are doubtful; see the notes after them.", "values": {"magnetic_order": "ferromagnetic", "kind_of_order_is_decided_in_this_method": false, "net_moment_μB_per_formula_unit": 0.6, "magnetisation_T": 0.036, "site_moments_μB": {"Pb": 0.05, "Np": 0.04, "O1": 0.17}, "spin_polarisation_at_fermi_level_percent": -22, "with_spin_orbit": {"sizes_of_spin_moments_μB": {"O": {"from": 0.02, "to": 0.16}}, "net_spin_moment_μB_per_formula_unit": 0.58}, "without_it_on_the_same_k_points": {"sizes_of_spin_moments_μB": {"O": {"from": 0.02, "to": 0.18}}, "net_spin_moment_μB_per_formula_unit": 0.63}, "list_of_orders": [{"order": "no moments", "energy_meV_per_magnetic_atom": 0.0}, {"order": "parallel spins", "energy_meV_per_magnetic_atom": 0}, {"order": "spins opposed in all of the O1–O1 pairs at 7.24 Å", "energy_meV_per_magnetic_atom": 1.4}]}, "structure": {"cell": {"a": 7.278, "b": 7.319, "c": 7.238}, "sites": [["Pb", "2a", 0, 0, 0], ["Bi", "4l", 0, 0.5, 0.245], ["Np", "2d", 0, 0, 0.5], ["O", "4i", 0, 0.3204, 0], ["O", "4j", 0, 0.2734, 0.5], ["O", "8o", 0.1857, 0, 0.2893]], "relaxed_in": "r²SCAN", "starting_structure": "a calculated one from the Alexandria database"}, "ground_state": {"method": "r²SCAN", "program": "dft", "energy_above_hull_meV_per_atom": 149}, "notes_on_the_results": {"notes": ["By their coarse meshes of k-points, the list's energies can be several meV off.", "The polarisation is averaged over about 0.1 eV, and is negative since it favours the minority spin.", "The magnetic order is undecided, since a rougher run with opposed spins, which are slight within the atomic spheres, ended near or below parallel spins and wasn't followed up. The values are for the lowest of the other states.", "No state is clearly lower than this one, of those found from 13 collinear starts. The list's distances and energies, per magnetic atom, are from rougher runs with fewer k-points, on the structure relaxed from parallel spins. With the two compared states relaxed and with the full k-points, the best other state lies 8.3 meV per magnetic atom higher. One rougher run, whose opposed spins are slight within the atomic spheres, ended 0.4 meV per magnetic atom above parallel spins, and isn't counted among the other states. So parallel spins may lead by less or not at all. The atoms that count as magnetic here are 1/4 of the O.", "It isn't a half-metal: the majority spin has a gap of 0.17 eV, but the Fermi level lies 0.24 eV below it."]}}